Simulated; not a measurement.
{"formula": "La4Al2O9", "space_group": "P2_1/c", "property": "point defect", "of": {"defect": "La vacancy", "site": ["La", "4e", 0.1667, 0.6256, 0.5737]}, "method": {"name": "r²SCAN supercell at one k-point, searched from several starting structures in PBEsol, corrected for its size, and set against HSE06's band edges", "program": "VASP 6.6.1, with our DFT code for the band edges and the permittivity, our DFT code for the search for higher spins, and pydefect 0.10.1 for the correction"}, "notes": ["The remaining notes are on the crystal's structure and ground state.", "The gap in r²SCAN is typically 20 to 30% too narrow, by our tests."], "caution": "Some of these results are doubtful; see the notes after them.", "values": {"host_band_gap_eV": 5.71, "stable_charges": [3, 2, 1, 0, -3], "further_charges_may_be_stable": true, "transition_levels": [{"charges": "+3/+2", "above_valence_band_eV": 0.47, "below_conduction_band_eV": 5.24}, {"charges": "+2/+1", "above_valence_band_eV": 1.2, "below_conduction_band_eV": 4.52}, {"charges": "+1/0", "above_valence_band_eV": 1.31, "below_conduction_band_eV": 4.41}, {"charges": "0/-3", "above_valence_band_eV": 1.79, "below_conduction_band_eV": 3.92}], "formation_energy_with_fermi_level_at_valence_band_top_eV": {"+3": 2.26, "+2": 2.73, "+1": 3.93, "0": 5.24, "-1": 7.06, "-2": 9.04, "-3": 10.61}, "formation_energy_with_fermi_level_in_mid_gap_eV": 2.04, "growth_for_these_energies": {"favours_the_defect": "most", "chemical_potentials_from_elements_at_0_K_eV": {"La": -7.56}, "in_equilibrium_with": ["the phases into which the crystal would decompose, in its place", "O₂ gas at 1000 K and 1 bar", "solid La₂O₃ from the Materials Project"]}, "opposite_growth": {"chemical_potentials_from_elements_at_0_K_eV": {"La": -0.76}, "in_equilibrium_with": ["the phases into which the crystal would decompose, in its place", "solid La₂O₃ from the Materials Project", "solid LaAlO₃ from the Materials Project", "solid LaAl₂ from the Materials Project"], "adds_to_formation_energy_eV": 6.8}, "unpaired_electrons": {"+3": 2, "+2": 1, "+1": 0, "0": 1, "-3": 0}, "capture_of_a_carrier": {"charge_before": 0, "captures": "electron", "zero_phonon_line_eV": 3.89, "relaxation_energy_eV": 1.48, "mean_phonon_energy_meV": null, "huang_rhys_factor": null, "classical_barrier_to_nonradiative_capture_eV": null, "emission_peak_if_radiative_eV": 2.41, "emission_width_at_300_K_eV": 0.86}}, "structure": {"cell": {"a": 7.946, "b": 11.087, "c": 11.449, "beta": 109.82}, "sites": [["La", "4e", 0.0246, 0.0943, 0.2922], ["La", "4e", 0.1667, 0.6256, 0.5737], ["La", "4e", 0.3369, 0.1262, 0.9173], ["La", "4e", 0.4721, 0.5811, 0.188], ["Al", "4e", 0.1503, 0.1937, 0.6229], ["Al", "4e", 0.2721, 0.6957, 0.8689], ["O", "4e", 0.0633, 0.7392, 0.8778], ["O", "4e", 0.0703, 0.0079, 0.8981], ["O", "4e", 0.1374, 0.2284, 0.4708], ["O", "4e", 0.2029, 0.0445, 0.6748], ["O", "4e", 0.2694, 0.7172, 0.2388], ["O", "4e", 0.281, 0.2156, 0.2471], ["O", "4e", 0.279, 0.5443, 0.8268], ["O", "4e", 0.4146, 0.7336, 0.0172], ["O", "4e", 0.4252, 0, 0.1064]], "relaxed_in": "r²SCAN", "starting_structure": "a calculated one from the Materials Project"}, "ground_state": {"method": "r²SCAN", "program": "our DFT code", "energy_above_hull_meV_per_atom": 12, "magnetic_order": "none"}, "notes_on_the_results": {"notes": ["Charges from +3 to −3 were calculated, in a supercell of 120 atoms whose images lie 11.5 Å apart. There, at one mean-value k-point, away from Γ, VASP relaxed 76 defect structures with PBEsol, and then, with r²SCAN, the best at each charge that the defect held. A relaxation stops, often at its first step in the second functional, once it is predicted to gain under 4 meV more in the first or 8 meV in the second, and that gain is counted. One that runs out of steps may have up to 50 meV left. The size correction (after Kumagai and Oba) uses a static permittivity of 13.2 to 17.8 by axis. Of three sites it is on the one that is lowest at a charge of −3, by 0.38 and 0.83 eV in PBEsol. Its other charges were started only there, and on another site its levels may differ. Of the four sites that La has, only three were calculated.", "Aligned by the mean electrostatic potential, HSE06's valence-band top lies 0.71 eV below r²SCAN's, and its conduction-band bottom 0.25 eV above r²SCAN's, whose gap is 4.76 eV with the supercell's settings. Unless it is said below, a deep level stays put while those edges move, so its depth changes by that edge's shift.", "The level (0/−3) takes more than one electron at once (negative U), and there the charge −1 lies 0.03 eV higher and −2 lies 0.22 eV higher.", "At a charge of −3, its 8 nearest O (at first 2.40 to 2.87 Å away) move by 0.2 to 0.4 Å outwards. At a charge of 0, with one unpaired electron and 92% of the atoms' spin on two O, one O atom nearby moves 1.1 Å towards the site, and then has 1 O at 1.34 Å, while one other O atom moves 0.6 Å towards the site. At a charge of +1, one O atom nearby moves 2.3 Å, into the empty site, and then has 2 O at 1.46 to 1.49 Å. At a charge of +2, with one unpaired electron and 92% of the atoms' spin on three O, one O atom nearby moves 2.3 Å, into the empty site, and then has 2 O at 1.36 Å. At a charge of +3, with two unpaired electrons and 54% of the atoms' spin on two O, one O atom nearby moves 2.3 Å, into the empty site, and then has 2 O at 1.37 Å.", "At a charge of −1 it or the atoms near it can rearrange, but the best such structure that was found misses being stable by 0.03 eV where it comes nearest: one O atom nearby moves 2.8 Å, into the empty site, and then has 1 O at 1.50 Å.", "These energies put the crystal 12 meV per atom above its competing phases of other formulas, which is within the functional's error, so it is taken as level with them, which narrows the chemical potentials' range or fixes them.", "Where a closed shell's last filled and first empty orbitals lay close in energy and were at least partly localised, our DFT code relaxed it in r²SCAN both without spin and as a triplet. For the charge of +3, where they lay 0.03 eV apart, the triplet was then relaxed in VASP too, and there it lies 0.36 eV lower than the closed shell, and so takes its place. No state with opposed spins and no net moment was sought.", "At a charge of 0 the defect can capture an electron from the conduction-band bottom, which frees 3.89 eV. The atoms then rearrange, by 12.3 amu^½ Å in mass-weighted distance, and give 1.48 eV to phonons, so the emission peaks at 2.41 eV. Of that relaxation, 0.33 eV is the correction for the cell's size, mostly for the ions' polarisation beyond it. The motion and its forces are only those within the cell. An atom moves by 1.5 Å or more, so that distance is too long if a like site lies nearer. By the forces that set off that motion, the phonons' mean energy is 84 meV, and so the Huang–Rhys factor is 18. That makes the band 0.83 eV wide at half its height in the cold, and 0.86 eV at 300 K. The two states' parabolas cross 0.98 eV up, which is the classical barrier to capture without light. Any error in HSE06's gap passes into these energies. This capture is at the level (0/−1), 1.82 eV above the valence-band top and 3.89 eV below the conduction-band bottom. That isn't among the levels above, since the state at a charge of −1 misses being stable by 0.03 eV where it comes nearest. In that state, one O atom nearby moves 2.8 Å, into the empty site, and then has 1 O at 1.50 Å. One pair of parabolas doesn't describe so long a move, so the phonons' energy, the Huang–Rhys factor and the barrier can't be trusted. In our tests in GaN, this method's emission peaks were 0.15 to 0.9 eV too low.", "At a charge of +1 at least one starting structure didn't settle, or rearranged the whole cell, and is left out. At a charge of −1 or above, the vacancy's holes can bond the anions around it in many ways. So further starting structures brought those anions together, or moved one towards the empty site. The most promising new structures, if any, were also relaxed in r²SCAN, and count where it finds them clearly lower. A still lower one isn't ruled out. Much of the conduction-band bottom lies on La, whose 4f levels r²SCAN misplaces, so the defect's levels are less sure than usual.", "With the Fermi level at the valence-band top, Al on La's site and a distant vacancy of Al together cost 1.0 eV less, so there this vacancy may turn into such a pair.", "O₂ is taken as no richer than at 1000 K and 1 bar, and all else is at 0 K. With the Fermi level less than 2.18 eV below the conduction-band bottom its energy is below zero, so it would form until it had pushed the Fermi level back.", "The size correction reaches 1.6 eV, so the energy at a charge of −3 is less sure. The level (+3/+2) lies inside r²SCAN's own valence band, and would leave the gap if it moved with that edge to HSE06's. By this method, the last hole at a charge of +3 is bound hardly more deeply, if at all, than one that traps itself in the perfect crystal, which gains 0.65 eV with its self-interaction avoided. So it may belong or pass to the host, and that charge may not be stable. The charge +1 is stable by only 0.06 eV, which is within this method's error, so it may not be stable at all. Each charge's spin was chosen at a k-point that splits degenerate levels, and in PBEsol unless another came close there or a triplet was run as above, so a higher one may be the true one. Only the nearest neighbours are listed, so longer bonds may be left out. HSE06 often makes so wide a gap too narrow, by a few tenths of an eV or, in the widest, by over 2 eV, so levels may lie further from one edge or both than is given, and one just inside the true gap may be missed. The edges' error also passes into the formation energies of charged states, and of those with a shallow or localised carrier."], "on_the_method": {"known_error": "This sort of defect wasn't checked systematically, but donors' levels deeper than 0.1 eV were 0.4 eV from measured ones on average, and anion vacancies' 0.6 eV; formation energies were 0.5 eV off for Schottky and Frenkel pairs, nearly all in halides, and a like calculation of neutral oxygen vacancies was 0.8 eV off."}}, "run_times": {"this_property": ["Our DFT code, r²SCAN single point (60 atoms, 12 k-points): 15 s on 16 vCPUs (AMD EPYC).", "Our DFT code, HSE06 single point with band energies (60 atoms, 6 k-points, bands at 1 k-point): 7.9 min on 32 vCPUs (AMD EPYC).", "Our DFT code, r²SCAN single point with band energies (60 atoms, 24 k-points, bands at 4 k-points): 22 s on 16 vCPUs (AMD EPYC).", "Our DFT code, r²SCAN DFPT Γ-point phonons, permittivity and Born charges with their ground state (60 atoms, 12 k-points, further k-points of its own for the field's response): 6.8 min on 16 vCPUs (AMD EPYC).", "pydefect, finite-size charge corrections, 84 runs: 2 to 4 s each on 4 vCPUs, summing to 3.6 min.", "Our DFT code, r²SCAN relaxation of a supercell's atoms, to compare its spins (119 atoms, 1 k-point, 3 steps): 3.1 min on 4 vCPUs (Intel Xeon).", "Our DFT code, r²SCAN relaxation of a supercell's atoms, to compare its spins (119 atoms, 1 k-point, spin-polarised, 8 steps): 6.1 min on 16 vCPUs (Intel Xeon).", "Its runs, timed or not, include those on the perfect crystal, and any on an element, but not those behind its hull of competing phases."]}}